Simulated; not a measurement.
{"material": "amorphous SiO₂/largely crystalline HfO₂ with an oxide layer of 50% Nb and 50% Y", "family": "dipole layers between amorphous silica and largely crystalline hafnia", "design": {"dopant": "Nb", "codopant": "Y", "share": 50}, "added_cations_1e14_per_cm2": {"Nb": 3.63, "Y": 3.63}, "method": "Learned potentials made this structure. NEP89 quenched the two films, and PET-MAD relaxed them, and then, with every mass set to 25 u, melted the middle of the stack at 5000 K, held it at 3200 K for 4.5 ps, cooled it to 1400 K in 9 ps and then to 100 K, and relaxed it. r²SCAN at 500 eV (PAW, Γ point, dipole correction) then relaxed it for up to 12 steps, towards 0.12 eV/Å. Atoms tagged 0 stayed where the potentials put them, and those tagged 2 moved as one body. The undoped stacks' and crystalline oxides' values were calculated beforehand in the DFT code, with the same PAW files. A threshold shift is the vacuum step of a blank, which is the same stack with a layer of HfO₂, less this stack's.", "check_against_measurements": "This method missed its check: for six elements, differences between mean shifts were 0.32 V off, where 0.25 was allowed and predicting no change gives 0.44. That supports a large change's direction, and not its size. The other quantities are unchecked. No measured shift was compared for Nb. Measured with Y alone, in other stacks: −0.14 V for 0.1 nm of its oxide, and −0.22 V for 0.7 nm (Zheng et al., IEEE Transactions on Electron Devices, 2022).", "limits": "There is no silicon channel, gate metal or fixed charge, and the layer was put at the interface by hand. The potentials have no explicit long-range electrostatics. PET-MAD's energies favour large dipoles more than r²SCAN's do, so it probably exaggerates differences between layers. The slab's free faces can set its gap. The melt's height is fixed by an assumed volume for each oxide, which the added thickness mostly repeats.", "note": "This is one small glass. Its step scatters from glass to glass by 0.6 to 1.2 V, depending on the layer, so only the mean of many is a prediction. A state's shares are as the DFT code divides it among the atoms, and another division would give other shares.", "zero_of_the_shifts": "The blank only adds HfO₂ to HfO₂, which should shift nothing, yet its vacuum step lies 0.26 ± 0.05 V from that of the stack with no layer, for an unknown cause. So the zero of these shifts is unsure by about that much, and those from the blank were mostly more negative than the measured ones. This layer's mean shift is negative from the blank and positive from the stack with no layer, so the calculation doesn't show which way it moves a threshold.", "threshold_shift_of_all_cells_V": {"mean": -0.158, "standard_error": 0.061, "cells": 126, "mean_from_the_stack_with_no_layer": 0.104}, "r2SCAN": {"vacuum_step_hafnia_less_silica_eV": -0.902, "slab_gap_eV": 3.445, "highest_filled_state_shares": {"O": 0.94, "Si": 0.0, "Hf": 0.05, "Y": 0.0, "Nb": 0.0}, "lowest_empty_state_shares": {"O": 0.33, "Si": 0.0, "Hf": 0.08, "Y": 0.0, "Nb": 0.59}, "threshold_shift_V": -0.775, "largest_force_left_eV_per_angstrom": 0.51, "dopants": {"Nb": {"effective_coordination_number": 4.95, "oxygen_bond_angstrom": 1.939, "share_of_its_oxygens_on_Si": 0.19, "share_of_its_oxygens_on_Hf": 0.76}, "Y": {"effective_coordination_number": 5.54, "oxygen_bond_angstrom": 2.278, "share_of_its_oxygens_on_Si": 0.4, "share_of_its_oxygens_on_Hf": 0.7}}, "Si_O_Si_bridges": 42, "oxygens_on_one_Si": 12, "O_O_bonds": 0}, "structure_from_the_learned_potentials": {"cell_angstrom": [10.5, 10.5, 30.0], "elements": "O O O O Si O O Si Si Si O O Si O O O O Si Si O O O O O Si Si O Si O O O O O Si Si Si O Si Si Si Si O O O O O O Si O O O O O O O O O O Si Si Si O O Si O O Si O O O Si O O O Hf O O Hf O O O Hf O O Hf O Hf Hf O O O O Hf Hf Hf O O O Hf Hf O O O O O O O Hf Hf Hf Hf O O Hf Hf O O O O Hf O O Hf Hf O Hf O Hf O O O Hf O O O O O O Hf O O O O O O O Y Y O O O O Y Nb O Nb O O O O Nb Nb O O O O Y O", "tags": "010010111110011101101110100110101000000001110010011010100001000001101110212112121222212221121112211222222211111112221111121121121212121222221211111111111111111111111111", "positions_angstrom": [[6.782, 2.084, 7.732], [8.875, 8.734, 10.914], [2.41, 1.189, 8.53], [6.141, 0.869, 5.493], [1.114, 6.437, 12.448], [6.708, 7.78, 6.761], [8.535, 2.516, 15.329], [0.578, 0.716, 12.505], [10.038, 5.287, 10.018], [5.608, 10.143, 17.161], [3.156, 2.861, 12.757], [4.824, 8.987, 5.614], [7.979, 6.825, 7.179], [5.391, 2.041, 12.315], [4.798, 5.991, 10.202], [0.68, 5.991, 10.925], [10.348, 5.186, 8.414], [2.425, 0.392, 9.959], [8.153, 7.54, 10.065], [9.706, 1.882, 8.135], [1.223, 0.496, 11.052], [5.888, 6.902, 15.356], [8.669, 6.056, 10.479], [5.014, 4.557, 7.93], [6.723, 1.429, 11.594], [10.426, 5.354, 6.799], [1.465, 5.712, 6.347], [9.324, 2.51, 11.278], [2.281, 9.345, 9.48], [2.702, 5.34, 8.625], [7.792, 2.636, 11.761], [10.083, 3.88, 6.242], [10.351, 2.202, 12.482], [9.359, 0.531, 8.969], [7.016, 2.098, 6.12], [4.957, 0.007, 6.221], [5.346, 5.989, 5.671], [6.513, 0.741, 8.589], [1.21, 9.049, 8.253], [5.143, 7.518, 6.281], [9.977, 2.309, 6.588], [6.582, 7.764, 10.329], [9.767, 10.267, 12.902], [2.675, 6.067, 12.723], [9.336, 6.486, 6.304], [7.905, 10.429, 8.608], [3.646, 1.034, 10.767], [2.366, 6.455, 7.498], [0.948, 1.643, 6.254], [7.243, 0.038, 12.227], [6.208, 1.194, 10.087], [7.331, 5.355, 7.368], [0.314, 5.618, 13.629], [8.602, 1.874, 5.78], [4.035, 3.571, 10.242], [1.222, 7.476, 8.043], [6.362, 3.542, 5.719], [3.753, 7.246, 7.144], [2.174, 0.802, 6.934], [5.45, 7.03, 11.249], [5.979, 4.816, 6.649], [10.334, 9.829, 8.528], [5.356, 10.391, 7.818], [4.13, 4.898, 9.246], [1.809, 9.721, 6.905], [1.222, 8.111, 12.51], [4.0, 2.477, 11.444], [3.577, 0.885, 6.113], [9.28, 1.09, 10.463], [4.33, 8.086, 11.725], [8.48, 9.465, 12.321], [8.545, 7.534, 8.499], [7.604, 5.545, 22.681], [5.595, 3.1, 18.288], [2.352, 6.664, 22.978], [2.183, 6.76, 20.77], [8.193, 4.409, 17.045], [9.354, 1.413, 22.979], [0.482, 3.228, 14.91], [7.602, 8.072, 22.489], [10.292, 7.243, 18.392], [4.102, 4.081, 24.078], [4.094, 2.824, 22.494], [5.852, 8.037, 24.44], [2.352, 1.416, 22.979], [9.864, 9.906, 16.88], [5.854, 6.663, 22.972], [4.101, 9.33, 24.076], [2.355, 5.23, 24.507], [6.188, 6.487, 12.586], [4.386, 9.223, 16.681], [0.599, 8.071, 22.491], [0.59, 7.854, 20.173], [4.331, 10.13, 20.36], [4.319, 2.783, 19.941], [5.855, 5.229, 24.501], [0.6, 2.822, 22.496], [8.648, 9.367, 19.439], [4.212, 7.265, 16.261], [5.853, 1.413, 22.977], [9.353, 2.786, 24.449], [2.35, 8.038, 24.447], [5.852, 10.477, 24.504], [2.353, 10.479, 24.505], [4.102, 0.298, 22.685], [7.602, 2.821, 22.493], [9.289, 7.061, 20.873], [7.126, 2.61, 16.816], [9.22, 5.408, 18.475], [10.152, 3.331, 20.657], [4.081, 6.541, 19.933], [2.958, 7.851, 14.827], [0.19, 4.748, 16.959], [0.602, 9.326, 24.076], [7.603, 9.326, 24.074], [9.353, 10.476, 24.506], [0.565, 4.585, 19.337], [3.692, 8.53, 19.555], [2.96, 3.339, 18.298], [10.196, 0.454, 18.622], [8.603, 4.277, 19.977], [7.603, 0.296, 22.687], [4.306, 4.034, 16.792], [9.45, 4.404, 15.249], [9.352, 8.034, 24.444], [8.7, 8.317, 17.287], [3.127, 2.801, 15.72], [7.604, 4.079, 24.074], [5.665, 1.55, 20.902], [9.351, 5.228, 24.503], [4.056, 4.606, 20.349], [0.603, 4.078, 24.08], [3.057, 1.225, 20.477], [5.851, 2.789, 24.445], [7.73, 6.948, 18.703], [0.603, 0.295, 22.686], [0.604, 5.543, 22.687], [2.351, 2.788, 24.451], [9.354, 6.662, 22.974], [4.094, 8.073, 22.491], [9.322, 1.461, 20.82], [4.102, 5.547, 22.686], [6.303, 9.4, 20.626], [0.69, 1.615, 17.123], [0.852, 9.686, 19.617], [8.347, 1.482, 18.14], [10.269, 1.143, 15.212], [2.224, 4.348, 14.14], [9.842, 3.747, 10.445], [0.652, 2.188, 19.362], [5.857, 0.913, 16.155], [1.413, 0.64, 13.849], [4.294, 1.5, 14.454], [7.525, 7.94, 20.359], [4.31, 6.134, 17.983], [7.326, 6.745, 14.176], [3.787, 10.066, 13.488], [6.956, 9.246, 17.212], [5.953, 6.811, 20.777], [8.055, 8.356, 13.402], [3.049, 8.435, 13.104], [1.173, 3.323, 17.838], [8.037, 5.084, 13.976], [5.738, 3.452, 15.592], [8.616, 7.019, 15.778], [5.272, 0.287, 18.652], [7.392, 0.769, 19.958], [3.386, 5.438, 15.693]]}, "structure_after_r2SCAN": {"cell_angstrom": [10.5, 10.5, 30.0], "elements": "O O O O Si O O Si Si Si O O Si O O O O Si Si O O O O O Si Si O Si O O O O O Si Si Si O Si Si Si Si O O O O O O Si O O O O O O O O O O Si Si Si O O Si O O Si O O O Si O O O Hf O O Hf O O O Hf O O Hf O Hf Hf O O O O Hf Hf Hf O O O Hf Hf O O O O O O O Hf Hf Hf Hf O O Hf Hf O O O O Hf O O Hf Hf O Hf O Hf O O O Hf O O O O O O Hf O O O O O O O Y Y O O O O Y Nb O Nb O O O O Nb Nb O O O O Y O", "tags": "010010111110011101101110100110101000000001110010011010100001000001101110212112121222212221121112211222222211111112221111121121121212121222221211111111111111111111111111", "positions_angstrom": [[6.782, 2.084, 7.732], [8.906, 8.789, 10.885], [2.41, 1.189, 8.53], [6.141, 0.869, 5.493], [1.006, 6.305, 12.344], [6.708, 7.78, 6.761], [8.486, 2.583, 15.041], [0.614, 0.835, 12.488], [9.919, 5.246, 9.974], [5.558, 10.226, 16.754], [3.057, 2.774, 12.706], [4.824, 8.987, 5.614], [7.979, 6.825, 7.179], [5.324, 1.962, 12.343], [4.896, 5.995, 10.096], [0.642, 5.786, 10.855], [10.348, 5.186, 8.414], [2.438, 0.397, 9.95], [8.15, 7.607, 10.053], [9.706, 1.882, 8.135], [1.252, 0.557, 11.052], [5.831, 6.979, 15.201], [8.636, 6.12, 10.493], [5.014, 4.557, 7.93], [6.67, 1.381, 11.639], [10.426, 5.354, 6.799], [1.465, 5.712, 6.347], [9.246, 2.503, 11.272], [2.267, 9.347, 9.493], [2.702, 5.34, 8.625], [7.754, 2.562, 11.858], [10.083, 3.88, 6.242], [10.379, 2.317, 12.42], [9.359, 0.531, 8.969], [7.016, 2.098, 6.12], [4.957, 0.007, 6.221], [5.346, 5.989, 5.671], [6.513, 0.741, 8.589], [1.21, 9.049, 8.253], [5.143, 7.518, 6.281], [9.977, 2.309, 6.588], [6.581, 7.886, 10.258], [9.808, 10.353, 12.882], [2.584, 6.013, 12.599], [9.336, 6.486, 6.304], [7.905, 10.429, 8.608], [3.686, 1.04, 10.69], [2.366, 6.455, 7.498], [0.948, 1.643, 6.254], [7.236, -0.009, 12.238], [6.232, 1.196, 10.096], [7.331, 5.355, 7.368], [0.256, 5.453, 13.528], [8.602, 1.874, 5.78], [4.034, 3.599, 10.278], [1.222, 7.476, 8.043], [6.362, 3.542, 5.719], [3.753, 7.246, 7.144], [2.174, 0.802, 6.934], [5.46, 7.086, 11.129], [5.979, 4.816, 6.649], [10.334, 9.829, 8.528], [5.356, 10.391, 7.818], [4.13, 4.898, 9.246], [1.809, 9.721, 6.905], [1.008, 7.957, 12.377], [3.995, 2.451, 11.436], [3.577, 0.885, 6.113], [9.282, 1.08, 10.471], [4.235, 8.028, 11.541], [8.529, 9.488, 12.31], [8.545, 7.534, 8.499], [7.608, 5.51, 22.304], [5.592, 3.066, 18.095], [2.356, 6.63, 22.601], [2.214, 6.762, 20.443], [8.231, 4.399, 16.844], [9.358, 1.378, 22.602], [0.538, 3.174, 15.145], [7.606, 8.037, 22.112], [10.273, 7.334, 18.066], [4.106, 4.046, 23.701], [4.098, 2.789, 22.118], [5.857, 8.002, 24.064], [2.356, 1.381, 22.602], [9.785, 9.866, 16.599], [5.859, 6.628, 22.596], [4.106, 9.295, 23.699], [2.359, 5.196, 24.131], [6.2, 6.572, 12.458], [4.276, 9.461, 16.099], [0.604, 8.036, 22.115], [0.61, 7.831, 19.848], [4.306, 10.129, 19.972], [4.237, 2.784, 19.69], [5.86, 5.194, 24.125], [0.605, 2.787, 22.12], [8.584, 9.383, 19.094], [4.143, 7.375, 16.042], [5.858, 1.379, 22.601], [9.358, 2.751, 24.073], [2.354, 8.003, 24.07], [5.857, 10.443, 24.128], [2.358, 10.445, 24.129], [4.106, 0.264, 22.309], [7.606, 2.786, 22.117], [9.294, 7.04, 20.5], [7.075, 2.694, 16.542], [9.326, 5.446, 18.219], [10.24, 3.377, 20.252], [4.106, 6.582, 19.652], [2.834, 7.851, 14.609], [0.206, 4.886, 16.698], [0.607, 9.292, 23.7], [7.608, 9.291, 23.698], [9.358, 10.441, 24.129], [0.62, 4.681, 19.05], [3.684, 8.534, 19.097], [2.892, 3.347, 18.095], [10.223, 0.431, 18.354], [8.645, 4.263, 19.682], [7.608, 0.262, 22.311], [4.33, 4.2, 16.737], [9.405, 4.454, 15.094], [9.356, 8.0, 24.067], [8.619, 8.318, 17.015], [3.021, 2.895, 15.693], [7.609, 4.045, 23.698], [5.611, 1.486, 20.536], [9.356, 5.194, 24.127], [4.095, 4.651, 19.976], [0.608, 4.043, 23.704], [2.968, 1.21, 20.215], [5.856, 2.754, 24.069], [7.699, 6.959, 18.397], [0.608, 0.26, 22.31], [0.609, 5.509, 22.311], [2.356, 2.753, 24.074], [9.359, 6.628, 22.598], [4.098, 8.039, 22.115], [9.388, 1.407, 20.414], [4.106, 5.512, 22.31], [6.26, 9.402, 20.267], [0.919, 1.299, 16.808], [0.855, 9.679, 19.368], [8.329, 1.445, 17.736], [10.076, 1.066, 15.133], [2.233, 4.343, 14.07], [9.574, 3.725, 10.339], [0.464, 2.306, 18.761], [5.778, 1.047, 15.809], [1.409, 0.811, 13.868], [3.748, 1.191, 14.414], [7.515, 7.958, 20.024], [4.416, 6.195, 17.709], [7.302, 6.741, 14.058], [3.43, 9.994, 13.067], [6.86, 9.258, 16.795], [5.97, 6.802, 20.448], [8.147, 8.354, 13.374], [2.872, 8.293, 12.855], [1.241, 3.208, 17.198], [7.986, 5.091, 13.769], [5.754, 3.79, 15.525], [8.656, 6.887, 15.594], [5.209, 0.273, 18.268], [7.395, 0.822, 19.597], [3.332, 5.522, 15.545]]}, "run_times": ["melt and quench of 2 cells with the learned potential PET-MAD, 64 runs (168 atoms): 2,430 to 6,181 s each on 4 vCPUs (AMD EPYC, Intel Xeon).", "r²SCAN relaxation, 128 runs (168 atoms): 105 to 1,023 s each on 16 vCPUs (AMD EPYC, Intel Xeon).", "HSE06 single point, 4 runs (168 atoms): 433 to 1,474 s each on 16 vCPUs (AMD EPYC, Intel Xeon)."]}